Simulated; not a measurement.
{"formula": "TiNi12Zn3", "space_group": "P4/mmm", "property": "relaxed structure and formation energy", "method": {"name": "r²SCAN", "program": "dft", "known_error": "On magnetic metals in our tests, it missed measured formation enthalpies by 0.08 eV per atom and volumes by 2% on average. Its competing phases and elements may have used any of our builds. Put on one zero, their energies agreed within 0.13 meV per atom in nine of ten, but about one magnetic run in fifty ended in another state."}, "notes": ["A learned potential took the relaxation's first steps, and DFT finished it. No distortion of lower symmetry was looked for, except any that an order of spins or orbitals brings, so the crystal may be unstable against one.", "The hull is built from a list of measured and predicted phases of these elements, in the same method. Most of those were relaxed by a learned potential and then loosely by DFT, which in a few left the potential's cell as it was.", "In our tests the cohesive energies of 22 transition metals missed by 0.4 eV per atom on average, and a compound carries its elements' errors in proportion.", "The states at the Fermi level are averaged over about 0.1 eV.", "A label such as Ni1 counts that element's sites, in the structure's order.", "The formation energy is relative to ω-Ti (lower in r²SCAN than its usual form), ferromagnetic fcc Ni and hcp Zn.", "Our list of phases has no other structure of this formula, so none was compared.", "r²SCAN can give a metal moments that are too large, or that the real one lacks, and can choose the wrong order."], "caution": "Some of these results are doubtful; see the notes after them.", "structure": {"cell": {"a": 3.547, "c": 14.132}, "sites": [["Ti", "1a", 0, 0, 0], ["Ni", "1c", 0.5, 0.5, 0], ["Ni", "1d", 0.5, 0.5, 0.5], ["Ni", "2h", 0.5, 0.5, 0.2509], ["Ni", "4i", 0, 0.5, 0.1267], ["Ni", "4i", 0, 0.5, 0.3755], ["Zn", "1b", 0, 0, 0.5], ["Zn", "2g", 0, 0, 0.2522]], "relaxed_in": "r²SCAN", "before_relaxation": {"source": "a calculated one from the Alexandria database", "space_group": "P4/mmm", "cell": {"a": 3.583, "c": 14.292}, "sites": [["Ti", "1a", 0, 0, 0], ["Ni", "1c", 0.5, 0.5, 0], ["Ni", "1d", 0.5, 0.5, 0.5], ["Ni", "2h", 0.5, 0.5, 0.2506], ["Ni", "4i", 0, 0.5, 0.126], ["Ni", "4i", 0, 0.5, 0.3754], ["Zn", "1b", 0, 0, 0.5], ["Zn", "2g", 0, 0, 0.2516]]}}, "values": {"formation_energy_eV_per_atom": -0.201, "energy_above_hull_meV_per_atom": 11, "cohesive_energy_eV_per_atom": 4.26, "band_gap_eV": 0.0, "states_at_fermi_level_per_eV_per_atom": 0.64, "unenhanced_sommerfeld_coefficient_mJ_per_K2_per_mol_of_atoms": 1.5, "density_g_per_cm3": 8.86, "volume_Å3_per_atom": 11.11, "magnetic_order": "ferromagnetic", "kind_of_order_is_decided_in_this_method": false, "net_moment_μB_per_formula_unit": 4.48, "dimensions_of_bonding": 3, "is_polar": false, "nearest_neighbours_Å": {"Ni–Zn": 2.49, "Ni–Ni": 2.5, "Ti–Ni": 2.51}, "neighbours": {"Ti": "12 Ni (4 at 2.51 and 8 at 2.52 Å) [cuboctahedron]", "Ni1": "4 Ti at 2.51 Å and 8 Ni at 2.52 Å [cuboctahedron]", "Ni2, Ni3 and Ni5": "8 Ni at 2.50 to 2.51 Å and 4 Zn at 2.49 to 2.51 Å [cuboctahedron]", "Ni4": "8 Ni (2 at 2.50, 4 at 2.51 and 2 at 2.52 Å), 2 Zn at 2.51 Å and 2 Ti at 2.52 Å [cuboctahedron]", "Zn1 and Zn2": "12 Ni at 2.49 to 2.51 Å [cuboctahedron]"}, "shortest_distances_of_other_pairs_Å": {"Zn–Zn": 3.5, "Ti–Ti": 3.55, "Ti–Zn": 3.56}, "lowest_mixture_of_other_formulas": [{"formula": "NiZn", "space_group": "P4/mmm", "share_of_atoms": 0.333, "formation_energy_eV_per_atom": -0.254, "structure_is_from": "the Materials Project"}, {"formula": "Ti3Ni12Zn", "space_group": "P4/mmm", "share_of_atoms": 0.333, "formation_energy_eV_per_atom": -0.381, "structure_is_from": "Alexandria"}, {"formula": "Ni", "share_of_atoms": 0.333}], "energy_above_that_mixture_meV_per_atom": 11}, "notes_on_the_results": {"notes": ["The relaxed crystal is itself among the listed phases, one from Alexandria.", "The magnetic order is undecided, since the lowest states are too close to rank with confidence."]}, "run_times": {"relaxation_and_ground_state": ["The learned potential PET-OMat, first guess at the structure, which DFT may not use (16 atoms): 8 s on 4 vCPUs (AMD EPYC).", "r²SCAN single point, 12 runs (16 atoms): from 28 s (50 k-points, spin-polarised) to 3.9 min (256 k-points, spin-polarised, light settings) on 4 vCPUs (Intel Xeon), summing to 15 min.", "r²SCAN single point, 13 runs (spin-polarised): from 19 s (16 atoms, 256 k-points, light settings) to 2.5 min (32 atoms, 128 k-points, light settings) on 16 vCPUs, summing to 9.8 min.", "r²SCAN relaxation (16 atoms, 256 k-points, spin-polarised, 6 steps): 26 s on 16 vCPUs (AMD EPYC).", "r²SCAN single point, 10 runs (32 atoms, 128 k-points, spin-polarised, light settings): 2.7 to 21 min each on 16 vCPUs, summing to 1.7 h.", "r²SCAN single point, 5 runs (32 atoms, 128 k-points, spin-polarised, light settings): 4.0 to 7.8 min each on 32 vCPUs, summing to 29 min.", "r²SCAN single point, with its SCF unconverged, 5 runs (32 atoms, 128 k-points, spin-polarised, light settings): 3.7 to 6.0 min each on 16 vCPUs, summing to 25 min.", "r²SCAN single point with band energies (16 atoms, 1,352 k-points, bands at 141 k-points, spin-polarised): 66 s on 16 vCPUs (Intel Xeon).", "Together these used 53 vCPU-hours."]}}